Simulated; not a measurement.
{"property": "XPS core-level shifts at a defect", "host": "4H-SiC", "formula": "SiC", "space_group": "P6_3mc", "defect": "an interstitial N next to an interstitial N", "symbol": "N_i–N_i(-2)", "charge": -2, "series": ["Core-level shifts of N in 4H-SiC", "Core-level shifts of the host's atoms around an interstitial guest next to an interstitial N in 4H-SiC"], "method": "Every value is calculated by DFT, and not measured, in the plane-wave PAW program VASP 6.6.1. The cell has 160 sites, on a lattice from r²SCAN in our DFT code, with one mean-value k-point, a cutoff of 410 eV and the PAW files C, N and Si_GW. The start is the lowest state of this charge in an earlier search of many sites, shapes and spins, in r²SCAN and HSE06. Its relaxation is in the meta-GGA r²SCAN, as a closed shell. That state's bonds, charges and core levels are used to choose at most three atoms, within 5.5 Å of the defect. On that structure, r²SCAN, the screened hybrid HSE06 and the GGA PBEsol give each one's binding energy as the difference of two total energies (ΔSCF), without and with a whole core hole. Its electron leaves the cell, the valence electrons relax, and the atoms and the other core electrons are held. The hole has no spin, and there is no spin–orbit coupling. Such an energy holds a constant of the PAW file, so only its shift is given, from a reference in the same supercell. Our own code aligns each cell with the perfect one by its far atoms' core levels, and takes out the potential of a charged defect's images, as Kumagai and Oba's point charges (Phys. Rev. B 89, 195205) in the crystal's calculated static permittivity. Bader charges are from critic2, with the smooth valence density summed in the whole density's basins, so they can differ from all-electron ones. The warm-ups start from neutral atoms' density, which in a charged cell draws a harmless warning from VASP's mixer (BRMIX).", "definitions": "A positive shift is to a higher binding energy. It's that between two peaks of one sample, with one Fermi level, in the limit of few defects. A defect that moves the Fermi level also moves all the peaks together, which isn't counted. A charged defect's own potential is counted, with no screening by free carriers or by a nearby defect of the other sign. The initial-state part is from the Kohn–Sham core level in the ground state, and the screening part is the rest, which is negative where the electrons screen the hole better than at the reference. The final state is the one that an SCF with a closed shell reached, and there are no satellites, widths or intensities. Few atoms lie beside a dilute defect, so a shift doesn't show that its peak could be seen. A small v is a vacancy.", "lab_check": "This method missed its lab check, whose mark was a mean miss of 25%. On 36 shifts of a host's atom with one or two known bonds changed, r²SCAN's mean miss was 0.63 eV, or 56% of the measured shifts' mean size (59% in HSE06 and 52% in PBEsol). Of the 34 that were measured at 0.3 eV or more, it gave 33 the right sign and 1 almost no shift, but it gave the smaller shift of Si–H in silicon the wrong sign. All are lines of O, C, Si, Ge or As, so no metal's line was checked, and none was measured at a lone defect in a bulk crystal. They are of the same bond at a surface, at an interface or in a film, where its strain, screening and charge differ. Our shift was too large in 13 of the 14 where our defect was charged (mostly O–H), and too small in 15 of the 22 where it was neutral. On 6 shifts between two forms of a guest, mostly in heavily doped or implanted samples, r²SCAN's mean miss was 2.55 eV (89%), with every sign right. Most of that miss is from two shifts in SiO₂ between forms of opposite charge, which it made about 2.5 times too large.", "known_error": "In our tests in r²SCAN, a cell about twice as large moved 35 shifts at 16 charged defects by a mean 0.02 eV (1.5% of their mean size) and at most 0.08, and 12 shifts at 6 neutral ones by a mean 0.04 eV (6%) and at most 0.15, at a deep defect in silicon. A cutoff of 600 eV with harder PAW files for the light elements moved 20 shifts by a mean 0.01 eV (0.7%). Like atoms' core levels in the perfect cells differ by up to 0.04 eV, and mostly by under 0.01, so a shift of under 0.1 eV means little. Searching 61 defects again, with three times the random moves, found a lower state at 7 of their 183 stable charges (4%).", "lines": [{"line": "N 1s", "atom": "N1", "which": "the defect's own N", "neighbours_in_r²SCAN": "1 C at 1.44 Å and 2 Si at 1.67 to 1.75 Å", "Bader_charge_in_r²SCAN_e": -1.93, "against": "the line of N_C(+1) in the same crystal", "shift_eV": {"r²SCAN": -3.46, "HSE06": -3.51, "PBEsol": -3.22}, "agreement_between_methods": "The three methods agree on the sign. They span 0.29 eV, or 9% of their mean size.", "parts_in_r²SCAN_eV": {"initial_state": -3.77, "screening": 0.31}, "alignment_and_images_included_in_r²SCAN_eV": -0.91, "reference_sites_in_r²SCAN": [{"neighbours": "4 Si at 1.91 to 1.92 Å", "Bader_charge_e": -2.29}]}, {"line": "N 1s", "atom": "N2", "which": "the defect's own N", "neighbours_in_r²SCAN": "1 C at 1.44 Å and 3 Si at 1.81 to 1.85 Å", "Bader_charge_in_r²SCAN_e": -1.93, "against": "the line of N_C(+1) in the same crystal", "shift_eV": {"r²SCAN": -4.29, "HSE06": -4.36, "PBEsol": -3.97}, "agreement_between_methods": "The three methods agree on the sign. They span 0.39 eV, or 9% of their mean size.", "parts_in_r²SCAN_eV": {"initial_state": -4.55, "screening": 0.26}, "alignment_and_images_included_in_r²SCAN_eV": -0.91, "reference_sites_in_r²SCAN": [{"neighbours": "4 Si at 1.91 to 1.92 Å", "Bader_charge_e": -2.29}]}, {"line": "C 1s", "atom": "C3", "which": "the C whose bonds the defect changes most, or one of several such, which is on or near a site of its own, 1.4 Å from the nearest part of the defect", "neighbours_in_r²SCAN": "2 N at 1.44 Å and 2 Si at 1.82 Å", "Bader_charge_in_r²SCAN_e": -0.59, "against": "the line of C on the same kind of site in the perfect crystal", "shift_eV": {"r²SCAN": 0.45, "HSE06": 0.4, "PBEsol": 0.47}, "shift_from_the_mean_line_of_all_its_sites_eV": {"r²SCAN": 0.43, "HSE06": 0.37, "PBEsol": 0.45}, "agreement_between_methods": "The three methods agree on the sign. They span 0.07 eV, or 16% of their mean size.", "parts_in_r²SCAN_eV": {"initial_state": 0.13, "screening": 0.32}, "alignment_and_images_included_in_r²SCAN_eV": -0.57, "reference_sites_in_r²SCAN": [{"is_this_atom's": true, "share": 0.5, "neighbours": "4 Si at 1.88 to 1.90 Å", "Bader_charge_e": -2.73, "shift_from_the_mean_eV": -0.03}, {"share": 0.5, "neighbours": "4 Si at 1.89 Å", "Bader_charge_e": -2.73, "shift_from_the_mean_eV": 0.03}]}], "structure_in_r²SCAN": {"shape": "One N lies 0.71 Å from a 4-fold site of C, with 1 C at 1.44 Å and 2 Si at 1.67 to 1.75 Å. One N lies between the sites, with 1 C at 1.44 Å and 3 Si at 1.81 to 1.85 Å. Those two atoms are 2.22 Å apart. Of the host's other atoms, these have drawn apart: Si–C from 1.88 to 2.75 Å. The site of C that holds C and N is of kind 1 of 2, which has 4 Si at 1.88 to 1.90 Å in the perfect crystal.", "largest_force_eV_per_Å": 0.02, "triplet_above_the_closed_shell_at_this_structure_and_k_point_eV": 1.79, "nearest_and_most_shifted_atoms": {"columns": "atom, x, y and z (Å from the defect's middle), Bader charge (e), and initial-state shift (eV; C 1s, N 1s and Si 2p) from its own site in the perfect crystal, or for one of the defect's own atoms from its reference", "rows": ["N1 -0.011 -1.050 0.358 -1.93 -3.77", "N2 0.012 1.050 -0.358 -1.93 -4.55", "C3 0.014 0.292 0.870 -0.59 +0.13", "Si4 0.002 -2.418 1.323 +2.84 -0.85", "Si5 0.008 -0.498 -1.299 +2.86 -1.30", "Si6 -1.390 2.045 -1.040 +2.76 -0.99", "Si7 1.414 2.049 -1.036 +2.76 -0.98", "C8 1.655 0.325 -1.919 -2.71 -1.60", "C9 -1.630 0.328 -1.931 -2.71 -1.61", "C10 -1.635 2.363 0.858 -2.71 -1.29", "C11 1.662 2.374 0.857 -2.70 -1.25", "C12 0.014 3.109 -1.798 -2.71 -1.24", "Si13 -1.650 0.639 1.528 +2.73 -1.20", "Si14 1.676 0.645 1.526 +2.73 -1.20", "C15 0.010 -2.333 -1.872 -2.74 -1.23", "C16 1.569 -3.204 0.743 -2.75 -0.83"]}, "references": {"N_C(+1)": "One N lies on a 4-fold site of C, with 4 Si at 1.91 to 1.92 Å. The site of C that holds N is of kind 1 of 2, which has 4 Si at 1.88 to 1.90 Å in the perfect crystal."}, "primitive_cell_Å": ["3.0779 0.0000 0.0000", "-1.5390 2.6655 0.0000", "0.0000 0.0000 10.0772"], "supercell_matrix": [[0, 4, 0], [2, -1, -1], [-5, -2, 0]], "nearest_image_Å": 12.3}, "run_times": ["r²SCAN relaxation in VASP, with core levels and a triplet's single point, 2 runs (160 to 162 atoms): 338 to 395 s each on 16 vCPUs (AMD EPYC).", "r²SCAN relaxation of the perfect cell in VASP, with core levels and Bader charges (160 atoms): 369 s on 16 vCPUs (AMD EPYC).", "r²SCAN single point in VASP, and its Bader charges in critic2, 3 runs (160 to 162 atoms): 171 to 254 s each on 16 vCPUs (AMD EPYC).", "r²SCAN single points without a core hole and with each, in VASP, from a semilocal warm-up, 3 runs (160 to 162 atoms): 234 to 774 s each on 16 vCPUs (AMD EPYC, Intel Xeon).", "HSE06 single point without a core hole, in VASP, from a semilocal warm-up, 3 runs (160 to 162 atoms): 521 to 729 s each on 16 vCPUs (AMD EPYC).", "HSE06 single point with a core hole, in VASP, from a semilocal warm-up, 6 runs (160 to 162 atoms): 435 to 755 s each on 16 vCPUs (AMD EPYC).", "PBEsol single points without a core hole and with each, in VASP, from a semilocal warm-up, 3 runs (160 to 162 atoms): 180 to 480 s each on 16 vCPUs (AMD EPYC, Intel Xeon).", "PBEsol single point without a core hole, in VASP, from a semilocal warm-up (160 atoms): 72 s on 16 vCPUs (AMD EPYC)."]}